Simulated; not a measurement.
{"formula": "MgGa2S4", "space_group": "I-4", "property": "dielectric response", "method": {"name": "r²SCAN perturbation theory, at 0 K", "program": "dft", "known_error": "In our tests against measurements, in r²SCAN, electronic permittivities of main-group and closed-shell compounds were typically 4% too high (65 crystals), and static ones under 20 were 4% off (85, mostly measured at room temperature)."}, "notes": ["The indices and the reflectance, at normal incidence, hold well below the gap and above the vibrations, and the polarisability is by Clausius and Mossotti's relation. A single permittivity is a mean over directions, and the single index and the reflectance follow from the mean electronic permittivity. The principal indices are listed lowest first, and the birefringence is their spread.", "Tensors have x along a and y in the plane of a and b, and a Born tensor is that of the atom at its site's listed position, with a row for each direction of the field. An element's sites are numbered in the structure's order.", "The listed frequencies are harmonic, at Γ and transverse, with each degenerate set given once. Stability away from Γ wasn't calculated.", "The static permittivity is for a cell that keeps its shape, so it leaves out any part from a piezoelectric strain.", "The remaining notes are on the crystal's structure and ground state.", "The gap in r²SCAN is typically 20 to 30% too narrow, by our tests."], "caution": "Some of these results are doubtful; see the notes after them.", "values": {"static_permittivity": 7.74, "electronic_permittivity": 4.83, "ionic_permittivity": 2.91, "refractive_index": 2.2, "principal_refractive_indices": [2.179, 2.179, 2.233], "birefringence": 0.054, "reflectance_below_the_gap": 0.14, "electronic_polarisability_Å3_per_formula_unit": 20.8, "static_permittivity_tensor": [[7.48, 0, 0], [0, 7.48, 0], [0, 0, 8.24]], "electronic_permittivity_tensor": [[4.75, 0, 0], [0, 4.75, 0], [0, 0, 4.99]], "born_charges_e": [{"site": "Mg", "mean": 2.03, "tensor": [[2.16, 0.28, 0], [-0.28, 2.16, 0], [0, 0, 1.76]]}, {"site": "Ga1", "mean": 2.64, "tensor": [[2.57, -0.58, 0], [0.58, 2.57, 0], [0, 0, 2.76]]}, {"site": "Ga2", "mean": 2.59, "tensor": [[2.43, 0.43, 0], [-0.43, 2.43, 0], [0, 0, 2.9]]}, {"site": "S", "mean": -1.81, "tensor": [[-1.61, -0.3, -0.29], [-0.23, -1.97, 0.56], [-0.23, 0.56, -1.86]]}], "infrared_active_frequencies_cm-1": [118, 138, 149, 166, 302, 306, 338, 340, 360, 368], "permittivity_that_each_adds": [0.28, 0.02, 0.06, 0.38, 0.06, 0.1, 1.38, 0.59, 0.04, 0.0], "other_optical_frequencies_cm-1": [213, 305, 356], "highest_polar_longitudinal_frequency_cm-1": 410}, "structure": {"cell": {"a": 5.519, "c": 10.216}, "sites": [["Mg", "2a", 0, 0, 0], ["Ga", "2b", 0, 0, 0.5], ["Ga", "2c", 0, 0.5, 0.25], ["S", "8g", 0.2345, 0.239, 0.3682]], "relaxed_in": "r²SCAN", "starting_structure": "a calculated one from the Alexandria database"}, "ground_state": {"method": "r²SCAN", "program": "dft", "energy_above_hull_meV_per_atom": 6, "magnetic_order": "none"}, "notes_on_the_results": {"notes": ["The k-mesh may be coarse for the vibrations. It wasn't refined further, since a small error in their forces would change the static permittivity by under 4%.", "Of the 2.91 that the ions add to the mean permittivity, 1.38 comes from the vibration at 338 cm⁻¹ (kinetic energy 57% S, 23% Mg and 19% Ga), 0.59 from that at 340 cm⁻¹ (74% S and 16% Ga) and 0.38 from that at 166 cm⁻¹ (56% Ga and 44% S). The lowest vibration that adds 0.1 or more is at 118 cm⁻¹ (50% S, 39% Ga and 12% Mg), and adds 0.28. The polar vibrations' mean frequency, weighted by what each adds and taken over inverse squares, is 226 cm⁻¹.", "The lowest optical vibration's kinetic energy is 50% S, 39% Ga and 12% Mg, and the highest one's 76% S and 18% Mg.", "The remaining notes are on the crystal's structure and ground state.", "The crystal lies 6 meV per atom above another structure of this formula, one from the Materials Project in space group C2/c."]}, "run_times": {"this_property": ["r²SCAN DFPT Γ-point phonons, permittivity and Born charges with their ground state (7 atoms, 4×4×4 k-mesh, further k-points of its own for the field's response): 22 s on 16 vCPUs (Intel Xeon)."]}}